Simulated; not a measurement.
{"formula": "ZrZn5", "space_group": "Cmmm", "property": "optical response and colour of a metal", "method": {"name": "r²SCAN", "program": "dft", "known_error": "In our tests on 21 metals, its reflectance near 633 nm missed the measured one by 4 percentage points in the median, but by 19 to 28 in copper, TiN and AuAl₂, and in an earlier test by 38 in VN."}, "notes": ["The spectrum is that of independent particles, without local fields or spin–orbit coupling. The free electrons' damping isn't calculated, but taken as 0.1 eV. The transitions between bands are smeared by 0.1 eV, and their lifetimes, which would smooth peaks and dips, are left out.", "A reflectance is a flat surface's at normal incidence, and the colour is that of its mirror reflection in daylight. They and ε are means over polarisations. The film is free-standing and has that mean ε, and the sunlight is AM1.5G. The sphere is far smaller than the wavelength, and a value for a range is a mean over photon energy. The dip is the lowest clear local minimum from 390 to 750 nm, and its place is only rough.", "The lowest plasmon is taken as the first energy at which ε₁ rises through zero with an ε₂ under 2, or under 5 if that zero is sharp. The strongest peak of energy loss can lie far higher. Over 8 eV ε₁ often grazes zero, so the plasmon can be many eV wide, and another zero could have counted. Its energy hasn't been tested against measurement."], "values": {"unscreened_plasma_energy_of_free_electrons_eV": 5.48, "least_unscreened_plasma_energy_over_polarisations_eV": 5.13, "polarisation_of_plasmon_and_onset": "along c", "lowest_plasmon_eV": 13.95, "interband_onset_eV": null, "reflectance_percent": {"450 nm": 48, "550 nm": 48, "633 nm": 52, "650 nm": 52}, "permittivity_at_633_nm": {"ε1": 0.41, "ε2": 18}, "dip_in_reflectance": {"wavelength_nm": 430, "reflectance_percent": 47}, "interband_ε2": {"0.5 eV": 36, "0.75 eV": 29, "1 eV": 29, "1.25 eV": 27, "1.5 eV": 24, "2 eV": 17, "3 eV": 16, "5 eV": 9.2}, "colour_CIELAB": {"L*": 76, "a*": 3, "b*": 1, "C*": 3}, "sunlight_absorbed_by_an_opaque_piece_percent": 42, "daylight_through_a_10_nm_film_percent": 27, "width_of_hyperbolic_range_eV": 0.0, "absorption_of_a_small_sphere_in_water_um2_per_um3": {"400 to 700 nm": 14, "700 to 1350 nm": 6.0}, "mean_interband_ε2_from_800_to_2500_nm": 28}, "structure": {"cell": {"a": 4.026, "b": 11.308, "c": 4.122}, "sites": [["Zr", "2a", 0, 0, 0], ["Zn", "2c", 0.5, 0, 0.5], ["Zn", "4i", 0, 0.3185, 0], ["Zn", "4j", 0, 0.1671, 0.5]], "relaxed_in": "r²SCAN", "starting_structure": "a calculated one from the Alexandria database"}, "ground_state": {"method": "r²SCAN", "program": "dft", "energy_above_hull_meV_per_atom": 61, "magnetic_order": "none"}, "notes_on_the_results": {"notes": ["The free electrons' plasma energy is 5.48 eV (5.1 along a, 5.3 along b and 6.0 along c). The plasmon is given for light polarised along c, where the crystal conducts best. That polarisation's ε₁ first rises through zero at 1.62 eV, but with an ε₂ of 14 that is too damped to count as a plasmon. The lowest zero that is sharp, or has little loss, is the plasmon at 13.95 eV.", "For light polarised along c, the ε₂ of the transitions between bands is already over 1 at 0.3 eV, the lowest energy that is looked at, so no onset is given. A clear window, in which it stays under 1 just above the plasmon, is looked for only where the plasmon lies under 5 eV.", "At 633 nm, by axis, ε is −0.70 + 16i along a, −4.5 + 20i along b and 6.5 + 17i along c. Depending on the polarisation, it reflects 51% along a, 58% along b and 47% along c, a contrast of 11 points.", "The absorption of a small sphere of it in water has no strong, clear peak between 0.5 and 5 eV, but rises to 49 μm² per μm³ by 5 eV. The sphere's plasmon needs ε₁ near −3.5 and a small ε₂.", "From 2.70 eV to 3.63 eV, ε₁ is negative for one polarisation and positive for another, and that is the widest of several such stretches. But to count as hyperbolic it has to be larger in size than ε₂ in both, and no such range is 0.05 eV wide. Within that stretch it comes nearest at 3.51 eV, where ε is 1.9 + 19i along a, −1.7 + 17i along b and −0.21 + 20i along c."]}, "run_times": {"this_property": ["r²SCAN single point with independent-particle optics (6 atoms, 672 k-points, 336-point k-mesh for the optics, 72 bands, k·p interpolation between the k-points): 38 s on 4 vCPUs (AMD EPYC)."]}}